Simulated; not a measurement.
{"material": "amorphous Si₀.₈Zr₀.₂O₂ on Ga₂AsSb", "family": "amorphous insulators on silicon, germanium and other cubic channels", "design": {"channel": "Ga2AsSb", "host": "Si", "guest": "Zr", "share": 0.2, "nitrogen": 0}, "what": "one periodic stack of amorphous Si₀.₈Zr₀.₂O₂ and Ga₂AsSb(001), with two interfaces", "formula": "Ga48Zr10As20O112Sb20Si40", "method": "A stack is periodic, with two abrupt interfaces on Ga₂AsSb(001), and has no native oxide, interlayer, hydrogen or fixed charge. Both of the channel's faces end in Ga. The insulator has just enough extra anions to take the electrons of the faces' cut bonds. The channel is an unstrained, ordered cell of eight atoms, and not a random alloy. The insulator was melted and quenched between the faces by the learned potential PET-MAD, with every mass set to 25 u, under restraints that keep the channel whole, its back bonds free of anions, the anions apart and the film unpolarised. Then r²SCAN relaxed it for up to about eight steps at one k-point, with the channel's inner planes held, and lined up the two sides by the potentials at their atoms. The insulator's edges are medians over 6 cells of the glass alone, which PET-MAD quenched and r²SCAN relaxed. They are from PBE0 with 1/ε∞ of exact exchange, in one snapshot of PET-MAD's zero-point and 300 K vibrations. The channel's edges are HSE06's at r²SCAN's lattice, with the valence edge raised as spin–orbit coupling raises r²SCAN's. The code is our DFT code, but for the channel's lattice and spin–orbit shift and the glass's ε∞, which are VASP's.", "check_against_measurements": {"summary": "This method failed its check, against internal photoemission from one group on 12 channels and photoemission from seven groups on silicon. Between channels, a change in the insulator's conduction edge over the channel's valence edge was 0.68 eV off (root mean square), where 0.5 was allowed and predicting no change gives 0.70. A change of insulator was 0.69 eV off for electrons, against 0.64, and 0.87 for holes, against 0.92. Without silica, both were about twice as far off as predicting no change. Against internal photoemission, the conduction edges of insulators other than silica lay 0.5 eV too low on silicon, on average, and 0.5 eV too high on germanium. Barriers for holes were 0.7 eV too high on average, and Al₂O₃'s and HfO₂'s on silicon 0.9 to 2.3 eV too high. Nine of the alloy channels weren't compared, SiGe among them. The channel's gap, which the barrier for electrons subtracts, is unchecked, as are the density, the permittivity and the bonds.", "properties": {}}, "caveats": ["The potential feels no long-range field, and it sets where the ions near the interface end up, and so the interface's dipole. Melting eight pairs again in r²SCAN moved their mean barriers by up to 0.7 eV, and the standard errors leave that out.", "A stack has a gap if r²SCAN gives it over 0.3 eV at its one k-point. The others are averaged in, and the mean is unsound if they are the majority.", "By our own rule, a cell is partly crystallised if its cations' strongest Bragg peak is over half a perfect crystal's. Glassy ones have 0.15 to 0.4 of it, and some lie between.", "The hybrid's gaps of these glasses can miss those of real films by about 2 eV either way. Silica's is 9.9 eV against a measured 8.9 (Afanas'ev and Stesmans, 2000)."], "this_stack": {"electron_barrier_ev": 3.087, "hole_barrier_ev": 5.489, "r2scan_gap_at_one_k_point_ev": 1.252}, "mean_of_all_stacks": {"electron_barrier_ev": 3.943, "hole_barrier_ev": 4.633, "percent_with_a_gap": 100.0}, "partly_crystallised": false, "strongest_bragg_peak_of_the_cations": 0.161, "mean_atom_of_the_channel_faces": {"bonds_to_insulator_anions": 1.875, "bonds_to_insulator_cations": 0.0, "bonds_along_the_face": 0.0, "share_with_under_four_bonds": 0.125}, "largest_force_left_ev_angstrom": 0.04, "quench_ps": 13.8, "structure_from_learned_potential": {"lattice_angstrom": [[11.814, 0.0, 0.0], [0.0, 11.814, 0.0], [0.0, 0.0, 33.06]], "sites_fractional": [["Ga", 0.0468, 0.028, 0.4601], ["Ga", 0.2148, 0.2374, 0.436], ["Ga", 0.0458, 0.5552, 0.4341], ["Ga", 0.2351, 0.7572, 0.4336], ["Ga", 0.44, 0.9445, 0.4585], ["Ga", 0.7437, 0.264, 0.4476], ["Ga", 0.5063, 0.4807, 0.4481], ["Ga", 0.7431, 0.8053, 0.4446], ["As", 0.1236, 0.3883, 0.3983], ["Sb", 0.3766, 0.1145, 0.4067], ["As", 0.1155, 0.8884, 0.3976], ["Sb", 0.3933, 0.6296, 0.4024], ["As", 0.6197, 0.3674, 0.4001], ["Sb", 0.8825, 0.1214, 0.4097], ["As", 0.6079, 0.896, 0.4009], ["Sb", 0.8631, 0.6436, 0.4041], ["Ga", 0.0023, 0.2465, 0.3589], ["Ga", 0.2404, 0.0011, 0.3565], ["Ga", 0.0087, 0.753, 0.3566], ["Ga", 0.2529, 0.5094, 0.3573], ["Ga", 0.5036, 0.2426, 0.3577], ["Ga", 0.7433, 0.0099, 0.3595], ["Ga", 0.5164, 0.7547, 0.3564], ["Ga", 0.7399, 0.5012, 0.3588], ["As", 0.125, 0.125, 0.3127], ["Sb", 0.375, 0.375, 0.3127], ["As", 0.125, 0.625, 0.3127], ["Sb", 0.375, 0.875, 0.3127], ["As", 0.625, 0.125, 0.3127], ["Sb", 0.875, 0.375, 0.3127], ["As", 0.625, 0.625, 0.3127], ["Sb", 0.875, 0.875, 0.3127], ["Ga", 0.0087, 0.0, 0.268], ["Ga", 0.2413, 0.25, 0.268], ["Ga", 0.0087, 0.5, 0.268], ["Ga", 0.2413, 0.75, 0.268], ["Ga", 0.5087, 0.0, 0.268], ["Ga", 0.7413, 0.25, 0.268], ["Ga", 0.5087, 0.5, 0.268], ["Ga", 0.7413, 0.75, 0.268], ["As", 0.125, 0.375, 0.2233], ["Sb", 0.375, 0.125, 0.2233], ["As", 0.125, 0.875, 0.2233], ["Sb", 0.375, 0.625, 0.2233], ["As", 0.625, 0.375, 0.2233], ["Sb", 0.875, 0.125, 0.2233], ["As", 0.625, 0.875, 0.2233], ["Sb", 0.875, 0.625, 0.2233], ["Ga", 0.0087, 0.25, 0.1787], ["Ga", 0.2413, 0.0, 0.1787], ["Ga", 0.0087, 0.75, 0.1787], ["Ga", 0.2413, 0.5, 0.1787], ["Ga", 0.5087, 0.25, 0.1787], ["Ga", 0.7413, 0.0, 0.1787], ["Ga", 0.5087, 0.75, 0.1787], ["Ga", 0.7413, 0.5, 0.1787], ["As", 0.125, 0.125, 0.134], ["Sb", 0.375, 0.375, 0.134], ["As", 0.125, 0.625, 0.134], ["Sb", 0.375, 0.875, 0.134], ["As", 0.625, 0.125, 0.134], ["Sb", 0.875, 0.375, 0.134], ["As", 0.625, 0.625, 0.134], ["Sb", 0.875, 0.875, 0.134], ["Ga", 0.0104, 0.0028, 0.0867], ["Ga", 0.2434, 0.2447, 0.0876], ["Ga", 0.0107, 0.5018, 0.0858], ["Ga", 0.2289, 0.7545, 0.0905], ["Ga", 0.511, 0.0029, 0.0927], ["Ga", 0.7451, 0.2448, 0.0881], ["Ga", 0.5141, 0.4973, 0.0872], ["Ga", 0.7587, 0.7292, 0.0897], ["As", 0.1312, 0.372, 0.0404], ["Sb", 0.3877, 0.1232, 0.0439], ["As", 0.1318, 0.8785, 0.0399], ["Sb", 0.3491, 0.6131, 0.0514], ["As", 0.6406, 0.3714, 0.0426], ["Sb", 0.8713, 0.1194, 0.0399], ["As", 0.6355, 0.8707, 0.0599], ["Sb", 0.8965, 0.6274, 0.0346], ["Ga", 0.9951, 0.2663, 0.9982], ["Ga", 0.2835, 0.9753, 0.9987], ["Ga", 0.9928, 0.814, 0.9869], ["Ga", 0.2803, 0.4678, 0.9967], ["Ga", 0.497, 0.2729, 0.0006], ["Ga", 0.7462, 0.9557, 0.0052], ["Ga", 0.4941, 0.7563, 0.0286], ["Ga", 0.7858, 0.4636, 0.9951], ["O", 0.9743, 0.3905, 0.7964], ["O", 0.1799, 0.3759, 0.8294], ["O", 0.4087, 0.5591, 0.5453], ["Si", 0.6815, 0.1419, 0.5324], ["O", 0.6609, 0.21, 0.4908], ["O", 0.4702, 0.921, 0.9159], ["O", 0.2836, 0.4156, 0.608], ["Si", 0.9295, 0.4135, 0.5583], ["O", 0.5796, 0.1262, 0.6758], ["Zr", 0.6359, 0.4578, 0.8933], ["O", 0.9848, 0.2892, 0.5477], ["O", 0.2007, 0.984, 0.5639], ["O", 0.9268, 0.0631, 0.7585], ["O", 0.3904, 0.37, 0.8025], ["Si", 0.261, 0.1237, 0.7752], ["Si", 0.7845, 0.9925, 0.8754], ["O", 0.3834, 0.1327, 0.7965], ["O", 0.2777, 0.5225, 0.9435], ["Si", 0.9186, 0.1294, 0.7151], ["O", 0.79, 0.6143, 0.5058], ["O", 0.8824, 0.6234, 0.8019], ["Si", 0.6484, 0.1738, 0.785], ["O", 0.8649, 0.9032, 0.898], ["Si", 0.6979, 0.8899, 0.6409], ["Zr", 0.5865, 0.2651, 0.6448], ["O", 0.4092, 0.3926, 0.9896], ["O", 0.1531, 0.1332, 0.883], ["O", 0.529, 0.6745, 0.6424], ["Si", 0.0479, 0.4123, 0.8375], ["O", 0.2457, 0.66, 0.7202], ["O", 0.1465, 0.6458, 0.4565], ["O", 0.8141, 0.1149, 0.8962], ["O", 0.5833, 0.2866, 0.7689], ["O", 0.8, 0.4207, 0.5413], ["Si", 0.0828, 0.9827, 0.6612], ["O", 0.4436, 0.2796, 0.618], ["O", 0.8017, 0.9658, 0.6241], ["O", 0.0458, 0.8196, 0.9349], ["Zr", 0.4573, 0.6816, 0.5804], ["Si", 0.8781, 0.0992, 0.8026], ["O", 0.5823, 0.6353, 0.0079], ["O", 0.8144, 0.9992, 0.8267], ["Si", 0.2324, 0.5253, 0.6279], ["Si", 0.0952, 0.0645, 0.8464], ["O", 0.588, 0.1443, 0.8274], ["O", 0.5833, 0.1343, 0.5663], ["O", 0.9955, 0.0695, 0.6819], ["O", 0.0951, 0.9136, 0.4923], ["Si", 0.4579, 0.1073, 0.8362], ["Si", 0.7618, 0.4787, 0.4993], ["O", 0.3841, 0.0367, 0.6031], ["O", 0.8494, 0.8589, 0.9869], ["O", 0.2791, 0.2447, 0.933], ["Si", 0.7006, 0.4642, 0.7072], ["O", 0.8214, 0.4389, 0.681], ["Zr", 0.2143, 0.8549, 0.5256], ["O", 0.1764, 0.06, 0.8066], ["O", 0.3771, 0.5785, 0.8734], ["O", 0.5937, 0.8946, 0.6096], ["Si", 0.6639, 0.6452, 0.6518], ["O", 0.5265, 0.4984, 0.7591], ["O", 0.7169, 0.0066, 0.5242], ["Si", 0.5209, 0.3913, 0.7908], ["Zr", 0.7316, 0.5612, 0.808], ["O", 0.4731, 0.988, 0.5086], ["O", 0.6734, 0.9329, 0.6874], ["O", 0.3725, 0.3354, 0.5438], ["Si", 0.7973, 0.4337, 0.6307], ["O", 0.9834, 0.1369, 0.8315], ["Zr", 0.3827, 0.7195, 0.6805], ["Si", 0.8442, 0.958, 0.5158], ["Si", 0.9189, 0.9621, 0.5991], ["O", 0.9881, 0.3488, 0.8749], ["O", 0.7918, 0.1937, 0.5549], ["O", 0.1258, 0.1581, 0.468], ["O", 0.4568, 0.9715, 0.8406], ["O", 0.1857, 0.0501, 0.6406], ["O", 0.6579, 0.9383, 0.8755], ["O", 0.3524, 0.8805, 0.6847], ["O", 0.6342, 0.0727, 0.752], ["O", 0.6197, 0.5164, 0.4936], ["O", 0.7827, 0.1983, 0.7939], ["Si", 0.3364, 0.302, 0.5893], ["O", 0.6075, 0.3792, 0.6899], ["Si", 0.9959, 0.6594, 0.8264], ["O", 0.0632, 0.941, 0.8637], ["O", 0.0545, 0.547, 0.8451], ["O", 0.706, 0.5395, 0.9508], ["O", 0.8464, 0.8846, 0.4754], ["O", 0.6094, 0.6817, 0.5537], ["O", 0.3821, 0.4362, 0.476], ["Si", 0.6684, 0.0614, 0.7043], ["O", 0.7886, 0.1276, 0.6997], ["O", 0.8076, 0.4054, 0.4627], ["O", 0.2236, 0.2538, 0.7659], ["Si", 0.6038, 0.632, 0.9608], ["O", 0.7418, 0.3397, 0.9004], ["O", 0.7166, 0.5451, 0.6235], ["O", 0.3886, 0.8192, 0.5622], ["O", 0.8793, 0.3473, 0.9687], ["O", 0.9729, 0.7412, 0.8636], ["O", 0.1502, 0.7041, 0.5412], ["O", 0.4162, 0.1747, 0.8757], ["O", 0.2767, 0.8699, 0.7589], ["O", 0.0786, 0.7153, 0.7927], ["O", 0.6013, 0.7632, 0.946], ["O", 0.958, 0.2599, 0.7202], ["O", 0.0154, 0.9069, 0.6279], ["Si", 0.3955, 0.6933, 0.8485], ["O", 0.2797, 0.7606, 0.8421], ["O", 0.6289, 0.9777, 0.9697], ["Zr", 0.9324, 0.4118, 0.7399], ["Si", 0.4096, 0.2511, 0.9166], ["Si", 0.9237, 0.1663, 0.5501], ["Si", 0.258, 0.3685, 0.7894], ["Si", 0.3871, 0.5107, 0.9162], ["O", 0.4084, 0.6506, 0.7996], ["O", 0.3186, 0.8436, 0.4725], ["Si", 0.5142, 0.6342, 0.7672], ["O", 0.128, 0.5618, 0.5999], ["O", 0.002, 0.516, 0.5385], ["O", 0.6288, 0.6776, 0.7876], ["O", 0.5985, 0.4326, 0.8291], ["O", 0.9271, 0.0758, 0.5104], ["Zr", 0.8877, 0.2626, 0.911], ["O", 0.7369, 0.7582, 0.6463], ["O", 0.209, 0.4882, 0.6744], ["Si", 0.2611, 0.9359, 0.7164], ["O", 0.8946, 0.897, 0.5564], ["O", 0.7252, 0.5725, 0.8669], ["O", 0.9638, 0.0901, 0.5883], ["Si", 0.1748, 0.153, 0.9312], ["O", 0.2701, 0.0669, 0.7305], ["O", 0.3203, 0.6346, 0.6295], ["O", 0.6275, 0.7466, 0.4769], ["O", 0.2452, 0.2008, 0.5876], ["O", 0.2099, 0.041, 0.9559], ["Si", 0.6563, 0.6536, 0.5097], ["O", 0.9162, 0.4338, 0.607], ["O", 0.2382, 0.4749, 0.7584], ["Si", 0.1808, 0.5357, 0.7187], ["O", 0.5108, 0.5636, 0.9314], ["Si", 0.5373, 0.8857, 0.9564], ["O", 0.4374, 0.3852, 0.9018], ["Si", 0.3444, 0.4557, 0.5222], ["Si", 0.2519, 0.0663, 0.5981], ["Zr", 0.2385, 0.731, 0.7841], ["O", 0.7594, 0.4554, 0.7526], ["Si", 0.1247, 0.5729, 0.5501], ["O", 0.0463, 0.5262, 0.7244], ["Si", 0.9903, 0.8514, 0.8919], ["O", 0.5067, 0.2168, 0.9481], ["O", 0.0513, 0.2079, 0.9474], ["Zr", 0.501, 0.9798, 0.5674], ["O", 0.4779, 0.6995, 0.7275], ["O", 0.5066, 0.7643, 0.8608], ["Si", 0.5283, 0.8977, 0.8725], ["O", 0.4315, 0.8636, 0.9889], ["O", 0.7279, 0.3215, 0.6206], ["O", 0.2112, 0.4876, 0.5268], ["O", 0.1382, 0.9067, 0.697], ["O", 0.6706, 0.5957, 0.698]]}, "structure_after_r2scan": {"lattice_angstrom": [[11.814, 0.0, 0.0], [0.0, 11.814, 0.0], [0.0, 0.0, 33.06]], "sites_fractional": [["Ga", 0.0524, 0.012, 0.4522], ["Ga", 0.2113, 0.2357, 0.4347], ["Ga", 0.0451, 0.5544, 0.4353], ["Ga", 0.2399, 0.7547, 0.4336], ["Ga", 0.4415, 0.9456, 0.4579], ["Ga", 0.7444, 0.2648, 0.449], ["Ga", 0.5071, 0.4807, 0.4479], ["Ga", 0.7431, 0.8059, 0.4445], ["As", 0.1221, 0.3891, 0.3984], ["Sb", 0.3778, 0.1175, 0.4077], ["As", 0.1229, 0.8845, 0.3954], ["Sb", 0.3958, 0.6283, 0.4023], ["As", 0.6207, 0.3664, 0.4008], ["Sb", 0.8807, 0.1212, 0.4108], ["As", 0.6065, 0.8972, 0.4013], ["Sb", 0.8635, 0.6443, 0.4054], ["Ga", 0.0009, 0.2458, 0.3589], ["Ga", 0.2457, 0.0061, 0.3559], ["Ga", 0.0065, 0.7506, 0.3563], ["Ga", 0.2529, 0.5086, 0.3573], ["Ga", 0.5045, 0.2426, 0.3575], ["Ga", 0.7438, 0.0113, 0.3595], ["Ga", 0.5173, 0.7553, 0.3563], ["Ga", 0.7407, 0.5023, 0.3592], ["As", 0.125, 0.125, 0.3127], ["Sb", 0.375, 0.375, 0.3127], ["As", 0.125, 0.625, 0.3127], ["Sb", 0.375, 0.875, 0.3127], ["As", 0.625, 0.125, 0.3127], ["Sb", 0.875, 0.375, 0.3127], ["As", 0.625, 0.625, 0.3127], ["Sb", 0.875, 0.875, 0.3127], ["Ga", 0.0087, 0.0, 0.268], ["Ga", 0.2413, 0.25, 0.268], ["Ga", 0.0087, 0.5, 0.268], ["Ga", 0.2413, 0.75, 0.268], ["Ga", 0.5087, 0.0, 0.268], ["Ga", 0.7413, 0.25, 0.268], ["Ga", 0.5087, 0.5, 0.268], ["Ga", 0.7413, 0.75, 0.268], ["As", 0.125, 0.375, 0.2233], ["Sb", 0.375, 0.125, 0.2233], ["As", 0.125, 0.875, 0.2233], ["Sb", 0.375, 0.625, 0.2233], ["As", 0.625, 0.375, 0.2233], ["Sb", 0.875, 0.125, 0.2233], ["As", 0.625, 0.875, 0.2233], ["Sb", 0.875, 0.625, 0.2233], ["Ga", 0.0087, 0.25, 0.1787], ["Ga", 0.2413, 0.0, 0.1787], ["Ga", 0.0087, 0.75, 0.1787], ["Ga", 0.2413, 0.5, 0.1787], ["Ga", 0.5087, 0.25, 0.1787], ["Ga", 0.7413, 0.0, 0.1787], ["Ga", 0.5087, 0.75, 0.1787], ["Ga", 0.7413, 0.5, 0.1787], ["As", 0.125, 0.125, 0.134], ["Sb", 0.375, 0.375, 0.134], ["As", 0.125, 0.625, 0.134], ["Sb", 0.375, 0.875, 0.134], ["As", 0.625, 0.125, 0.134], ["Sb", 0.875, 0.375, 0.134], ["As", 0.625, 0.625, 0.134], ["Sb", 0.875, 0.875, 0.134], ["Ga", 0.0106, 0.0023, 0.0867], ["Ga", 0.2439, 0.2433, 0.0879], ["Ga", 0.0109, 0.5025, 0.0861], ["Ga", 0.2279, 0.7547, 0.0909], ["Ga", 0.5103, 0.0038, 0.0929], ["Ga", 0.7448, 0.2447, 0.0883], ["Ga", 0.513, 0.4975, 0.0877], ["Ga", 0.759, 0.7295, 0.09], ["As", 0.1301, 0.371, 0.0412], ["Sb", 0.3867, 0.1221, 0.0434], ["As", 0.1289, 0.876, 0.0398], ["Sb", 0.3476, 0.6123, 0.0517], ["As", 0.637, 0.3702, 0.0424], ["Sb", 0.8687, 0.1169, 0.0402], ["As", 0.6341, 0.8698, 0.06], ["Sb", 0.8953, 0.6267, 0.0339], ["Ga", 0.9929, 0.2645, 0.0002], ["Ga", 0.2804, 0.973, 0.9999], ["Ga", 0.9882, 0.808, 0.987], ["Ga", 0.2769, 0.4668, 0.9979], ["Ga", 0.4928, 0.2727, 1.0], ["Ga", 0.7443, 0.954, 0.0053], ["Ga", 0.4909, 0.7563, 0.0295], ["Ga", 0.7832, 0.4607, 0.9964], ["O", 0.9694, 0.3834, 0.7971], ["O", 0.1741, 0.3685, 0.8298], ["O", 0.4094, 0.5555, 0.5485], ["Si", 0.6806, 0.1467, 0.5352], ["O", 0.6627, 0.2154, 0.4936], ["O", 0.4689, 0.9208, 0.9167], ["O", 0.2662, 0.4083, 0.6081], ["Si", 0.9288, 0.4148, 0.5596], ["O", 0.574, 0.1285, 0.6767], ["Zr", 0.6302, 0.453, 0.8964], ["O", 0.9832, 0.2902, 0.5496], ["O", 0.2019, 0.9803, 0.5641], ["O", 0.9201, 0.0592, 0.7568], ["O", 0.3856, 0.3671, 0.8038], ["Si", 0.2633, 0.118, 0.7757], ["Si", 0.7839, 0.9879, 0.8748], ["O", 0.3882, 0.1281, 0.7951], ["O", 0.271, 0.5229, 0.9448], ["Si", 0.9152, 0.1286, 0.714], ["O", 0.7928, 0.6149, 0.506], ["O", 0.8794, 0.6138, 0.8036], ["Si", 0.6481, 0.1725, 0.7858], ["O", 0.8652, 0.8977, 0.8961], ["Si", 0.6971, 0.8899, 0.6417], ["Zr", 0.5832, 0.2617, 0.6425], ["O", 0.4058, 0.3928, 0.988], ["O", 0.145, 0.1274, 0.8843], ["O", 0.5299, 0.6748, 0.6439], ["Si", 0.0416, 0.4009, 0.8387], ["O", 0.2439, 0.6532, 0.7213], ["O", 0.1475, 0.6463, 0.4559], ["O", 0.8122, 0.1099, 0.896], ["O", 0.5809, 0.2849, 0.7704], ["O", 0.7997, 0.423, 0.5424], ["Si", 0.0802, 0.9809, 0.6612], ["O", 0.4372, 0.2868, 0.6191], ["O", 0.8007, 0.9669, 0.6255], ["O", 0.0448, 0.8164, 0.9349], ["Zr", 0.4615, 0.6811, 0.5813], ["Si", 0.8767, 0.0946, 0.8017], ["O", 0.58, 0.6337, 0.0096], ["O", 0.8116, 0.9957, 0.826], ["Si", 0.2279, 0.5222, 0.6287], ["Si", 0.0955, 0.0578, 0.8466], ["O", 0.5889, 0.1407, 0.8282], ["O", 0.5814, 0.1386, 0.5692], ["O", 0.9958, 0.0721, 0.6811], ["O", 0.0935, 0.9118, 0.4916], ["Si", 0.4577, 0.1057, 0.8363], ["Si", 0.7643, 0.4792, 0.4998], ["O", 0.3865, 0.0343, 0.6035], ["O", 0.8492, 0.8643, 0.9842], ["O", 0.2742, 0.2424, 0.9323], ["Si", 0.6952, 0.4604, 0.7078], ["O", 0.8174, 0.4371, 0.682], ["Zr", 0.2138, 0.8549, 0.5242], ["O", 0.1834, 0.0547, 0.8086], ["O", 0.3715, 0.5809, 0.8759], ["O", 0.5953, 0.8915, 0.6095], ["Si", 0.6641, 0.6463, 0.6538], ["O", 0.5208, 0.4948, 0.7604], ["O", 0.7124, 0.0105, 0.5267], ["Si", 0.5163, 0.3883, 0.7924], ["Zr", 0.7275, 0.5544, 0.8103], ["O", 0.473, 0.9881, 0.5089], ["O", 0.6684, 0.9351, 0.6875], ["O", 0.3669, 0.3339, 0.5443], ["Si", 0.7956, 0.4355, 0.6316], ["O", 0.9858, 0.1279, 0.8289], ["Zr", 0.3816, 0.7138, 0.6818], ["Si", 0.8407, 0.9635, 0.5166], ["Si", 0.9167, 0.9629, 0.5995], ["O", 0.9819, 0.3337, 0.8752], ["O", 0.7897, 0.1958, 0.5591], ["O", 0.1225, 0.1462, 0.463], ["O", 0.4552, 0.9704, 0.8417], ["O", 0.1877, 0.0419, 0.6412], ["O", 0.6572, 0.9343, 0.8757], ["O", 0.3448, 0.8732, 0.6858], ["O", 0.6352, 0.0732, 0.7522], ["O", 0.6228, 0.516, 0.494], ["O", 0.7827, 0.1967, 0.7944], ["Si", 0.3297, 0.3003, 0.5896], ["O", 0.6033, 0.3759, 0.6894], ["Si", 0.9935, 0.6469, 0.8283], ["O", 0.0638, 0.933, 0.8625], ["O", 0.0447, 0.5342, 0.8491], ["O", 0.7013, 0.537, 0.9518], ["O", 0.8406, 0.8889, 0.4766], ["O", 0.6115, 0.6801, 0.5538], ["O", 0.3845, 0.4407, 0.4774], ["Si", 0.6651, 0.0636, 0.7042], ["O", 0.7857, 0.1286, 0.698], ["O", 0.812, 0.4046, 0.4639], ["O", 0.2233, 0.247, 0.7666], ["Si", 0.6, 0.6301, 0.9625], ["O", 0.7374, 0.3361, 0.903], ["O", 0.7177, 0.5488, 0.6247], ["O", 0.3929, 0.8178, 0.5628], ["O", 0.8768, 0.3452, 0.9703], ["O", 0.9743, 0.7343, 0.8639], ["O", 0.1496, 0.7052, 0.5407], ["O", 0.4121, 0.1774, 0.8742], ["O", 0.2662, 0.8638, 0.7598], ["O", 0.0798, 0.6946, 0.7941], ["O", 0.5967, 0.7611, 0.9473], ["O", 0.9539, 0.2587, 0.7207], ["O", 0.0122, 0.9049, 0.6282], ["Si", 0.3925, 0.6931, 0.8503], ["O", 0.2775, 0.7608, 0.8425], ["O", 0.6259, 0.9771, 0.9702], ["Zr", 0.9267, 0.4096, 0.741], ["Si", 0.4042, 0.2512, 0.916], ["Si", 0.9209, 0.1675, 0.552], ["Si", 0.2535, 0.3624, 0.7902], ["Si", 0.3815, 0.5105, 0.9183], ["O", 0.4066, 0.6458, 0.8019], ["O", 0.3199, 0.8448, 0.4724], ["Si", 0.5116, 0.6306, 0.7691], ["O", 0.1275, 0.5687, 0.6007], ["O", 0.0021, 0.5165, 0.5398], ["O", 0.6266, 0.6721, 0.7897], ["O", 0.5926, 0.4291, 0.8309], ["O", 0.9201, 0.0808, 0.5126], ["Zr", 0.8825, 0.2565, 0.9139], ["O", 0.7374, 0.7595, 0.6493], ["O", 0.2006, 0.4842, 0.6749], ["Si", 0.2537, 0.9295, 0.7172], ["O", 0.8903, 0.8994, 0.557], ["O", 0.7203, 0.566, 0.8688], ["O", 0.9631, 0.0908, 0.59], ["Si", 0.17, 0.1501, 0.9321], ["O", 0.2681, 0.06, 0.7312], ["O", 0.323, 0.6244, 0.6319], ["O", 0.6283, 0.7459, 0.477], ["O", 0.244, 0.195, 0.5883], ["O", 0.207, 0.0395, 0.9569], ["Si", 0.6588, 0.653, 0.5096], ["O", 0.9151, 0.435, 0.6084], ["O", 0.2324, 0.4675, 0.7588], ["Si", 0.1756, 0.531, 0.7195], ["O", 0.5058, 0.5616, 0.9336], ["Si", 0.5342, 0.8847, 0.9576], ["O", 0.43, 0.3861, 0.9017], ["Si", 0.3442, 0.4562, 0.5233], ["Si", 0.2535, 0.0609, 0.5985], ["Zr", 0.2371, 0.7232, 0.7852], ["O", 0.7533, 0.4513, 0.7533], ["Si", 0.1244, 0.575, 0.5508], ["O", 0.0409, 0.524, 0.7258], ["Si", 0.991, 0.8458, 0.8917], ["O", 0.503, 0.2182, 0.9468], ["O", 0.0486, 0.2061, 0.9489], ["Zr", 0.5029, 0.9785, 0.5669], ["O", 0.4739, 0.6979, 0.7299], ["O", 0.5042, 0.7636, 0.8618], ["Si", 0.5269, 0.8966, 0.8736], ["O", 0.4279, 0.8633, 0.9896], ["O", 0.7237, 0.3259, 0.6206], ["O", 0.2113, 0.4899, 0.5277], ["O", 0.13, 0.9043, 0.6979], ["O", 0.6673, 0.5932, 0.6994]]}, "definitions": "The barrier for holes is the channel's valence edge less the insulator's, and that for electrons is the insulator's conduction edge less the channel's. By our own rule, the glass's valence edge passes over one filled level for every 20 anions, which in oxides usually puts it 0.2 to 0.7 eV under the highest, and with nitrogen can put it further. Its conduction edge passes over up to as many empty levels that are spread over fewer than ten atoms.", "run_times": ["r²SCAN and HSE06 on the channel's crystal in our DFT code (8 atoms): 91 s on 16 vCPUs (AMD EPYC).", "melt, quench and vibrations of the glass with PET-MAD, 6 runs (105 atoms): 2,096 to 2,919 s each on 4 vCPUs (AMD EPYC).", "r²SCAN relaxation of the glass in our DFT code, 6 runs (105 atoms): 147 to 298 s each on 16 vCPUs (AMD EPYC, Intel Xeon).", "levels of the glass in our DFT code, once with HSE06 and twice with dielectric-dependent PBE0, 6 runs (105 atoms): 172 to 448 s each on 16 vCPUs (AMD EPYC, Intel Xeon).", "melt and quench of the insulator on the channel with PET-MAD, 10 runs (250 atoms): 968 to 1,474 s each on 16 vCPUs (AMD EPYC).", "r²SCAN relaxation of the stack in our DFT code, 10 runs (250 atoms): 238 to 659 s each on 16 vCPUs (AMD EPYC, Intel Xeon)."]}